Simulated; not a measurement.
{"formula": "La2TiIr4Ge3", "space_group": "P-4m2", "property": "optical response and colour of a metal", "method": {"name": "r²SCAN", "program": "dft", "known_error": "In our tests on 21 metals, its reflectance near 633 nm missed the measured one by 4 percentage points in the median, but by 19 to 28 in copper, TiN and AuAl₂, and in an earlier test by 38 in VN."}, "notes": ["The spectrum is that of independent particles, without local fields or spin–orbit coupling. The free electrons' damping isn't calculated, but taken as 0.1 eV. The transitions between bands are smeared by 0.1 eV, and their lifetimes, which would smooth peaks and dips, are left out.", "A reflectance is a flat surface's at normal incidence, and the colour is that of its mirror reflection in daylight. They and ε are means over polarisations. The film is free-standing and has that mean ε, and the sunlight is AM1.5G. The sphere is far smaller than the wavelength, and a value for a range is a mean over photon energy. The dip is the lowest clear local minimum from 390 to 750 nm, and its place is only rough.", "r²SCAN misplaces the f levels of La, so the transitions from or to them are unreliable.", "The lowest plasmon is taken as the first energy at which ε₁ rises through zero with an ε₂ under 2, or under 5 if that zero is sharp. The strongest peak of energy loss can lie far higher. Over 8 eV ε₁ often grazes zero, so the plasmon can be many eV wide, and another zero could have counted. Its energy hasn't been tested against measurement."], "values": {"unscreened_plasma_energy_of_free_electrons_eV": 2.77, "least_unscreened_plasma_energy_over_polarisations_eV": 1.76, "polarisation_of_plasmon_and_onset": "across c", "lowest_plasmon_eV": 15.45, "interband_onset_eV": null, "reflectance_percent": {"450 nm": 48, "550 nm": 46, "633 nm": 45, "650 nm": 44}, "permittivity_at_633_nm": {"ε1": 11, "ε2": 17}, "dip_in_reflectance": {"wavelength_nm": 690, "reflectance_percent": 44}, "interband_ε2": {"0.5 eV": 53, "0.75 eV": 37, "1 eV": 24, "1.25 eV": 19, "1.5 eV": 15, "2 eV": 17, "3 eV": 17, "5 eV": 10}, "colour_CIELAB": {"L*": 74, "a*": -1, "b*": -2, "C*": 2}, "sunlight_absorbed_by_an_opaque_piece_percent": 50, "daylight_through_a_10_nm_film_percent": 25, "width_of_hyperbolic_range_eV": 0.0, "absorption_of_a_small_sphere_in_water_um2_per_um3": {"400 to 700 nm": 11, "700 to 1350 nm": 5.8}, "mean_interband_ε2_from_800_to_2500_nm": 27}, "structure": {"cell": {"a": 4.194, "c": 10.692}, "sites": [["La", "2g", 0, 0.5, 0.2542], ["Ti", "1a", 0, 0, 0], ["Ir", "1c", 0.5, 0.5, 0.5], ["Ir", "1d", 0, 0, 0.5], ["Ir", "2g", 0, 0.5, 0.8619], ["Ge", "1b", 0.5, 0.5, 0], ["Ge", "2g", 0, 0.5, 0.6258]], "relaxed_in": "r²SCAN", "starting_structure": "a calculated one from the Alexandria database"}, "ground_state": {"method": "r²SCAN", "program": "dft", "energy_above_hull_meV_per_atom": 8, "magnetic_order": "none"}, "notes_on_the_results": {"notes": ["The free electrons' plasma energy is 2.77 eV (3.2 across c and 1.8 along c). The plasmon is given for light polarised across c, where the crystal conducts best. That polarisation's ε₁ first rises through zero at 0.96 eV, but with an ε₂ of 15 that is too damped to count as a plasmon. The lowest zero that is sharp, or has little loss, is the plasmon at 15.45 eV.", "Up to 8 eV, the mean ε₂ of the transitions between bands has a local peak of 18 at 2.6 eV. For light polarised across c, the ε₂ of the transitions between bands is already over 1 at 0.3 eV, the lowest energy that is looked at, so no onset is given. A clear window, in which it stays under 1 just above the plasmon, is looked for only where the plasmon lies under 5 eV.", "At 633 nm, by axis, ε is 13 + 20i across c and 6.9 + 11i along c. Depending on the polarisation, it reflects 48% across c and 37% along c, a contrast of 11 points.", "The absorption of a small sphere of it in water has no strong, clear peak between 0.5 and 5 eV, but rises to 47 μm² per μm³ by 5 eV. The sphere's plasmon needs ε₁ near −3.5 and a small ε₂.", "From 0.96 eV to 1.71 eV, ε₁ is negative for one polarisation and positive for another, and that is the widest of several such stretches. But to count as hyperbolic it has to be larger in size than ε₂ in both, and no such range is 0.05 eV wide. Within that stretch it comes nearest at 1.44 eV, where ε is 14 + 13i across c and −9.0 + 21i along c."]}, "run_times": {"this_property": ["r²SCAN single point with independent-particle optics (10 atoms, 324 k-points, 162-point k-mesh for the optics, 178 bands, k·p interpolation between the k-points): 2.4 min on 4 vCPUs (AMD EPYC)."]}}